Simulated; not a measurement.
{"formula": "Pb3SbBr3", "space_group": "P2_1/m", "property": "orbital make-up of the electronic states", "method": {"name": "r²SCAN+rVV10, with Löwdin's projections of the states", "program": "our DFT code", "known_error": "In our tests on 61 crystals, our DFT code and VASP agreed within 0.05 eV on a centre and 1 point on a share nine times in ten, but another choice of orbitals often changes a share by 10 to 60% of itself, and typically moves a centre by 0.1 eV, or by 0.3 for an early metal's d and 0.7 for a metal's p."}, "notes": ["Our DFT code projects the states on free atoms' orbitals, made orthogonal by Löwdin's method, and our own script averages over energy, so counts and shares are approximate.", "A shell's centre is the mean energy of the middle 80% of its filled states, over all its element's atoms, and its marks are the means around their 10% and 90% points. Its count includes its share of the bonds, so a formally empty shell has one too.", "Energies are from the valence-band top, and states are counted down to −17 eV. A shell may have gaps between its marks, so its centre is a mean and needn't be a level. Weight in a distant band can pull a mark far out, and the centre too.", "The shares of the highest filled and the lowest empty state are means over any states that are degenerate with them. Those within 0.3 eV can differ, since a flatter band nearby can outweigh that state.", "The rest of the states lies in shells that aren't named, such as most elements' outer s, or in no orbital, as between the atoms.", "These states are calculated without spin–orbit coupling, which would split Br 4p, Pb 6p and Sb 5p, and could mix or swap the make-up of the band edges.", "The remaining notes are on the crystal's structure and ground state.", "The ground state's two gaps alone don't show whether spin–orbit coupling has inverted the bands.", "Without spin–orbit coupling, the gap in r²SCAN+rVV10 of a compound of Pb, Bi or Po can be far wider than the real one, as it is in PbTe and Bi₂Te₃.", "With spin–orbit coupling a gap in r²SCAN+rVV10 is usually too narrow, unless the bands are inverted, so it needn't be nearer the real one than the gap without."], "caution": "The crystal's structure or ground state is in some doubt; see the notes after the results.", "values": {"filled_shells": {"Pb 6s": {"electrons_per_atom": 1.9, "centre_eV": -7.96, "lower_mark_eV": -9.9, "upper_mark_eV": -2.6}, "Pb 6p": {"electrons_per_atom": 1.6, "centre_eV": null, "lower_mark_eV": null, "upper_mark_eV": -1.0}, "Sb 5s": {"electrons_per_atom": 1.6, "centre_eV": -8.78, "lower_mark_eV": -10.8, "upper_mark_eV": -6.0}, "Sb 5p": {"electrons_per_atom": 3.7, "centre_eV": -2.02, "lower_mark_eV": null, "upper_mark_eV": -0.7}, "Br 4p": {"electrons_per_atom": 5.4, "centre_eV": -3.39, "lower_mark_eV": -4.7, "upper_mark_eV": -2.2}}, "shares_within_0.3_eV_of_the_valence_band_top_percent": {"Sb 5p": 50, "Pb 6p": 27, "Pb 6s": 12, "Br 4p": 8, "the rest": 2}, "shares_within_0.3_eV_of_the_conduction_band_bottom_percent": {"Pb 6p": 78, "Sb 5s": 6, "Br 4p": 4, "Sb 5p": 3, "Pb 6s": 1, "the rest": 8}, "shares_of_the_highest_filled_state_percent": {"Sb 5p": 53, "Pb 6p": 20, "Pb 6s": 16, "Br 4p": 9, "the rest": 2}, "shares_of_the_lowest_empty_state_percent": {"Pb 6p": 78, "Sb 5s": 8, "Br 4p": 3, "Sb 5p": 2, "Pb 6s": 1, "the rest": 9}}, "structure": {"cell": {"a": 8.814, "b": 4.565, "c": 12.359, "beta": 100.67}, "sites": [["Pb", "2e", 0.0798, 0.25, 0.381], ["Pb", "2e", 0.217, 0.25, 0.8963], ["Pb", "2e", 0.6013, 0.25, 0.3692], ["Sb", "2e", 0.1627, 0.25, 0.6409], ["Br", "2e", 0.0174, 0.25, 0.1217], ["Br", "2e", 0.5454, 0.25, 0.1225], ["Br", "2e", 0.6613, 0.25, 0.6269]], "relaxed_in": "r²SCAN+rVV10", "starting_structure": "a calculated one from the Alexandria database"}, "ground_state": {"method": "r²SCAN+rVV10", "program": "our DFT code", "energy_above_hull_meV_per_atom": 29, "magnetic_order": "none"}, "notes_on_the_results": {"notes": ["Part of Pb 6p lies far down, among the s bands, which pull its lower mark down to −11.2 eV, and can pull its centre too, which comes out at −3.68 eV, so neither is given as a value.", "Part of Sb 5p lies far down, among the s bands, which pull its lower mark down to −7.1 eV, so that isn't given as a value.", "The remaining notes are on the crystal's structure and ground state.", "The crystal's relaxation moved far from the starting structure."]}, "run_times": {"this_property": ["Our DFT code, r²SCAN+rVV10 single point with density of states (14 atoms, 84 k-points, 420-point k-mesh for the density of states): 56 s on 16 vCPUs (Intel Xeon)."]}}